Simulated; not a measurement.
{"formula": "Tl2Ca3I8", "space_group": "C2/m", "property": "relaxed structure and formation energy", "method": {"name": "r²SCAN+rVV10", "program": "our DFT code"}, "notes": ["A learned potential took the relaxation's first steps, and DFT finished it. No distortion of lower symmetry was looked for, except any that an order of spins or orbitals brings, so the crystal may be unstable against one.", "The values with spin–orbit coupling rest on a further run, with no atom moved. All the others leave it out. In our tests on six compounds, our DFT code and VASP differed by 0.01 eV per atom on average in the coupling's effect on the formation energy.", "The hull is built from a list of measured and predicted phases of these elements, in the same method. Most of those were relaxed by a learned potential and then loosely by DFT, which in a few left the potential's cell as it was.", "Without spin–orbit coupling, which lowers free atoms of Tl, Pb, Bi and Po, the cohesive energy is too high.", "A label such as Ca1 counts that element's sites, in the structure's order.", "The formation energy is relative to hcp Tl, fcc Ca and solid I₂.", "Our list of phases has no other structure of this formula, so none was compared.", "Without spin–orbit coupling, the gap in r²SCAN+rVV10 of a halide of Tl or Pb is typically about 10% too narrow.", "With spin–orbit coupling a gap in r²SCAN+rVV10 is usually too narrow, so it needn't be nearer the real one than the gap without."], "structure": {"cell": {"a": 16.943, "b": 8.984, "c": 7.851, "beta": 107.62}, "sites": [["Tl", "4i", 0.2583, 0, 0.8357], ["Ca", "2a", 0, 0, 0], ["Ca", "4h", 0, 0.2586, 0.5], ["I", "4i", 0.1083, 0, 0.4037], ["I", "4i", 0.3822, 0, 0.56], ["I", "8j", 0.1082, 0.2433, 0.9009]], "relaxed_in": "r²SCAN+rVV10", "before_relaxation": {"source": "a calculated one from the Alexandria database", "space_group": "C2/m", "cell": {"a": 17.153, "b": 9.237, "c": 7.999, "beta": 107.47}, "sites": [["Tl", "4i", 0.2635, 0, 0.8387], ["Ca", "2a", 0, 0, 0], ["Ca", "4h", 0, 0.2579, 0.5], ["I", "4i", 0.1056, 0, 0.4024], ["I", "4i", 0.3849, 0, 0.5579], ["I", "8j", 0.1087, 0.2359, 0.8965]]}}, "values": {"formation_energy_eV_per_atom": -1.466, "energy_above_hull_meV_per_atom": 42, "cohesive_energy_eV_per_atom": 3.23, "band_gap_eV": 3.82, "gap_is_direct": false, "least_direct_gap_eV": 3.89, "density_g_per_cm3": 4.5, "volume_Å3_per_atom": 43.81, "magnetic_order": "none", "formation_energy_with_spin_orbit_eV_per_atom": -1.426, "band_gap_with_spin_orbit_eV": 3.3, "least_direct_gap_with_spin_orbit_eV": 3.3, "dimensions_of_bonding": 3, "is_polar": false, "nearest_neighbours_Å": {"Ca–I": 3.08, "Tl–I": 3.44}, "neighbours": {"Tl": "6 I at 3.44 to 3.57 Å [TlI₆ trigonal prism]", "Ca1": "6 I (4 at 3.10 and 2 at 3.15 Å) [CaI₆ octahedron]", "Ca2": "6 I (2 at 3.08, 2 at 3.13 and 2 at 3.19 Å) [CaI₆ octahedron, angles 86 to 95°]", "I1": "3 Ca (1 at 3.15 and 2 at 3.19 Å) and 1 Tl at 3.57 Å", "I2": "2 Ca at 3.08 Å (90° apart) and 1 Tl at 3.44 Å", "I3": "2 Ca at 3.10 and 3.13 Å (94° apart) and 2 Tl at 3.45 and 3.51 Å"}, "lowest_mixture_of_other_formulas": [{"formula": "TlCaI3", "space_group": "Cmcm", "share_of_atoms": 0.769, "formation_energy_eV_per_atom": -1.406, "structure_is_from": "the Materials Project"}, {"formula": "CaI2", "space_group": "P-3m1", "share_of_atoms": 0.231, "formation_energy_eV_per_atom": -1.849, "structure_is_from": "the Materials Project"}], "energy_above_that_mixture_meV_per_atom": 42}, "notes_on_the_results": {"notes": ["Through its 6 I, Tl shares edges with 2 Tl and 3 Ca, and corners with 7 Ca. Through its 6 I, Ca1 shares edges with 2 Tl and 4 Ca, and corners with 6 Tl. Through its 6 I, Ca2 shares edges with 2 Tl and 4 Ca, and corners with 4 Tl.", "The relaxed crystal is itself among the listed phases, one from Alexandria.", "No moments survive from a start with parallel spins.", "The band gap is indirect, from a point near k = (1, 0.32, 0) to the zone-boundary point k = (1, 0, 0). At their nearest, the two edges' k-points lie 0.22 Å⁻¹ apart. The least direct gap lies at the zone-boundary point k = (1, 0, 0). Here k is in the reciprocal axes of the conventional cell."], "on_the_method": {"known_error": "On compounds with a large volume per atom in our tests, it missed measured formation enthalpies by 0.06 eV per atom and volumes by 1.7% on average. Its competing phases and elements may have used any of our builds. Put on one zero, their energies agreed within 0.13 meV per atom in nine of ten, but about one magnetic run in fifty ended in another state."}}, "run_times": {"relaxation_and_ground_state": ["The learned potential PET-MAD, first guess at the structure, which DFT may not use (13 atoms): 14 s on 4 vCPUs (AMD EPYC).", "Our DFT code, r²SCAN+rVV10 single point (13 atoms, 24 k-points, spin-polarised): 9 s on 16 vCPUs (Intel Xeon).", "Our DFT code, r²SCAN+rVV10 single point (13 atoms, 15 k-points): 19 s on 4 vCPUs (Intel Xeon).", "Our DFT code, r²SCAN+rVV10 relaxation, 2 runs (13 atoms): 18 s (75 k-points, 2 steps) and 27 s (24 k-points, 6 steps) on 16 vCPUs (Intel Xeon).", "Our DFT code, r²SCAN+rVV10 single point with band energies, 2 runs (13 atoms, 24 k-points): 8 s (bands at 13 k-points) and 17 s (bands at 65 k-points) on 16 vCPUs.", "Our DFT code, r²SCAN+rVV10+SOC single point with band energies, 2 runs (13 atoms, 15 k-points): 25 s (bands at 11 k-points) and 30 s (with a search for the band edges over many further k-points) on 16 vCPUs (Intel Xeon).", "Together these used 38 vCPU-minutes."]}}